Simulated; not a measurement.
{"formula": "RbGa3S5", "space_group": "P2_1/c", "property": "band gap under pressure", "method": {"name": "r²SCAN+rVV10, from cells of slightly less and more volume with the shape and atoms relaxed, at 0 K", "program": "dft", "known_error": "In our tests of r²SCAN on nine mostly stiff crystals without moments, the gap's dE/d ln V was on average 1.0 eV from the measured one and its dE/dP 7 meV per GPa, though a soft crystal's error per GPa can be many times that."}, "notes": ["The remaining notes are on the crystal's structure and ground state.", "The gap in r²SCAN+rVV10 is typically 20 to 30% too narrow, by our tests."], "structure": {"cell": {"a": 7.129, "b": 12.661, "c": 10.056, "beta": 101.97}, "sites": [["Rb", "4e", 0.1598, 0.1093, 0.4071], ["Ga", "4e", 0.2043, 0.0833, 0.8994], ["Ga", "4e", 0.2854, 0.666, 0.6243], ["Ga", "4e", 0.442, 0.6011, 0.2994], ["S", "4e", 0.057, 0.6405, 0.7461], ["S", "4e", 0.1868, 0.5999, 0.4079], ["S", "4e", 0.2814, 0.17, 0.0949], ["S", "4e", 0.3461, 0.6624, 0.0876], ["S", "4e", 0.4372, 0.0821, 0.7636]], "relaxed_in": "r²SCAN+rVV10", "starting_structure": "a calculated one from the Materials Project"}, "values": {"gap_slope_with_pressure_meV_per_GPa": 49.3, "gap_slope_with_log_volume_eV": -1.02, "least_direct_gap_slope_with_log_volume_eV": -1.02, "hydrostatic_bulk_modulus_GPa": 20.6}, "ground_state": {"method": "r²SCAN+rVV10", "program": "dft", "energy_above_hull_meV_per_atom": 0, "band_gap_eV": 3.13, "magnetic_order": "none"}, "notes_on_the_results": {"notes": ["With 2% less and more volume (steps of 0.02 in ln V), and the shape and atoms relaxed, the pressure changes by +0.44 and −0.38 GPa, which is a bulk modulus of 20.6 GPa. Each 1% of volume changes a by 0.20%, b by 0.21% and c by 0.70%, and the angles too.", "The r²SCAN+rVV10 gap changes by +21 meV when squeezed and by −20 meV when stretched, so dE/d ln V is −1.02 eV and dE/dP is 49.3 meV per GPa.", "The gap stays direct, so the least direct gap has nearly the same slope."]}, "run_times": {"this_property": ["r²SCAN+rVV10 relaxation in a fixed cell, 9 runs (36 atoms, 48 k-points): from 28 s (3 steps) to 2.9 min (6 steps) on 16 vCPUs, summing to 15 min.", "r²SCAN+rVV10 single point with band energies, 3 runs (36 atoms, 12 k-points, bands at 22 k-points): 14 to 50 s each on 16 vCPUs, summing to 1.7 min.", "Together these used 4.4 vCPU-hours."]}}